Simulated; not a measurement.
{"formula": "ZrSnO4", "space_group": "Cmmm", "property": "orbital make-up of the electronic states", "method": {"name": "r²SCAN, with Löwdin's projections of the states", "program": "our DFT code", "known_error": "In our tests on 61 crystals, our DFT code and VASP agreed within 0.05 eV on a centre and 1 point on a share nine times in ten, but another choice of orbitals often changes a share by 10 to 60% of itself, and typically moves a centre by 0.1 eV, or by 0.3 for an early metal's d and 0.7 for a metal's p."}, "notes": ["Our DFT code projects the states on free atoms' orbitals, made orthogonal by Löwdin's method, and our own script averages over energy, so counts and shares are approximate.", "A shell's centre is the mean energy of the middle 80% of its filled states, over all its element's atoms, and its marks are the means around their 10% and 90% points. Its count includes its share of the bonds, so a formally empty shell has one too.", "What a shell has below the lowest energy that is counted, as in the 2s bands of N, O and F, is left out, so its count can be short.", "Energies are from the valence-band top, and states are counted down to −12 eV, or −17 for Sn 5s. A shell may have gaps between its marks, so its centre is a mean and needn't be a level. Weight in a distant band can pull a mark far out, and the centre too.", "The shares of the highest filled and the lowest empty state are means over any states that are degenerate with them. Those within 0.3 eV can differ, since a flatter band nearby can outweigh that state.", "The rest of the states lies in shells that aren't named, such as most elements' outer s, or in no orbital, as between the atoms. Most metals' empty p shells aren't projected on, so their neighbours' counts and shares take in part of that weight.", "These states are calculated without spin–orbit coupling, which would split Sn 5p.", "The remaining notes are on the crystal's structure and ground state.", "The gap in r²SCAN is typically 20 to 30% too narrow, by our tests."], "caution": "The crystal's structure or ground state is in some doubt; see the notes after the results.", "structure": {"cell": {"a": 6.799, "b": 6.866, "c": 3.218}, "sites": [["Zr", "2a", 0, 0, 0], ["Sn", "2c", 0.5, 0, 0.5], ["O", "4h", 0.1965, 0, 0.5], ["O", "4i", 0, 0.3076, 0]], "relaxed_in": "r²SCAN", "starting_structure": "a calculated one from the Alexandria database"}, "values": {"filled_shells": {"Zr 4d": {"electrons_per_atom": 1.7, "centre_eV": -3.19, "lower_mark_eV": -5.2, "upper_mark_eV": -1.6}, "Sn 5s": {"electrons_per_atom": 0.6, "centre_eV": -6.47, "lower_mark_eV": -7.1, "upper_mark_eV": -5.0}, "Sn 5p": {"electrons_per_atom": 0.9, "centre_eV": -3.92, "lower_mark_eV": -4.9, "upper_mark_eV": -2.2}, "O 2p": {"electrons_per_atom": 5.0, "centre_eV": -2.3, "lower_mark_eV": -4.9, "upper_mark_eV": -0.8}}, "shares_within_0.3_eV_of_the_valence_band_top_percent": {"O 2p": 99, "the rest": 1}, "shares_within_0.3_eV_of_the_conduction_band_bottom_percent": {"Zr 4d": 42, "Sn 5s": 32, "O 2p": 9, "the rest": 16}, "shares_of_the_highest_filled_state_percent": {"O 2p": 100}, "shares_of_the_lowest_empty_state_percent": {"Zr 4d": 41, "Sn 5s": 34, "O 2p": 6, "the rest": 19}}, "ground_state": {"method": "r²SCAN", "program": "our DFT code", "energy_above_hull_meV_per_atom": 41, "magnetic_order": "none"}, "notes_on_the_results": {"notes": ["The remaining notes are on the crystal's structure and ground state.", "Learned potentials relaxed some other structures of this formula and put them higher, and DFT didn't calculate them, so one may still be lower."]}, "run_times": {"this_property": ["Our DFT code, r²SCAN single point with density of states (6 atoms, 200 k-points, 2,448-point k-mesh for the density of states): 19 s on 4 vCPUs (AMD EPYC)."]}}